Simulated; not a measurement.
{"formula": "NiGaTe2", "space_group": "I-42d", "property": "band gap", "method": {"name": "HSE06, without phonons or spin–orbit coupling", "program": "dft", "known_error": "In our tests on 44 magnetic insulators of 3d metals, HSE06 missed the measured gap, mostly an edge of absorption, by 0.7 eV on average, and was usually too wide."}, "notes": ["Spin–orbit coupling, which is left out, may narrow or close this gap.", "In our tests on 257 tellurides, it took 0.2 eV off the gap in the median, and up to 0.6.", "HSE06 can open a false gap in a magnetic chalcogenide, pnictide or intermetallic compound of V, Cr, Fe, Co or Ni that is really a metal, or make a real gap far too wide: in one of our tests three times the measured one.", "HSE06 with spin–orbit coupling isn't set up here for magnets."], "caution": "Some of these results are doubtful; see the notes after them.", "values": {"band_gap_eV": 0.06, "gap_type": "direct", "valence_top_at": "Γ", "conduction_bottom_at": "Γ", "least_direct_gap_eV": 0.06, "band_gap_with_spin_orbit_eV": null, "sizes_of_the_largest_moments_within_atomic_spheres_μB": {"Ni": 0.91}}, "structure": {"cell": {"a": 5.918, "c": 11.74}, "sites": [["Ni", "4a", 0, 0, 0], ["Ga", "4b", 0, 0, 0.5], ["Te", "8d", 0.2214, 0.25, 0.125]], "relaxed_in": "r²SCAN+rVV10", "starting_structure": "a calculated one from the Alexandria database"}, "ground_state": {"method": "r²SCAN+rVV10", "program": "dft", "energy_above_hull_meV_per_atom": 114, "band_gap_eV": 0.0, "band_gap_with_spin_orbit_eV": 0.0, "magnetic_order": "ferromagnetic"}, "notes_on_the_results": {"notes": ["Both edges belong to the minority spin.", "HSE06's run for the gap ends with other moments than the ground state's: the net moment per formula unit goes from 0.49 to 1.00 μB.", "The remaining notes are on the crystal's structure and ground state.", "DFT often gives a metal weak moments that the real one lacks, so this one's may not be real.", "The Ni ions lie on a symmetry axis and, by a rough count from the net moment, may have their d level partly filled, and no run started from a Jahn–Teller distortion that alternates from ion to ion. So r²SCAN+rVV10 could have missed a gap that needs such a distortion, or an order of the orbitals or charges."]}, "run_times": {"this_property": ["HSE06 single point with band energies, 4 runs (8 atoms, 75 k-points, spin-polarised): from 73 s (bands at 9 k-points) to 2.5 min (bands at 3 k-points) on 16 vCPUs, summing to 7.5 min.", "PBEsol+U single point, 2 runs (8 atoms, 16 k-points, spin-polarised): 10 to 11 s each on 4 vCPUs (Intel Xeon).", "PBEsol+U search for the lowest filling of the orbitals (8 atoms, 16 k-points, spin-polarised, light settings): 16 s on 4 vCPUs (Intel Xeon).", "Together these used 2.0 vCPU-hours."]}}